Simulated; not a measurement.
{"formula": "MgCoMnF6", "space_group": "P-31c", "property": "magnetic ground state among collinear orders", "method": {"name": "r²SCAN+U (U = 2.3 eV on Co and 1.7 eV on Mn)", "program": "dft", "known_error": "On oxides and halides with a U in our tests, it told rightly whether a magnet has a net moment or is an antiferromagnet in 158 of 184, missed measured ordered moments by 0.3 μB on average, and gave an order to 10 of 11 that really have none. Its competing phases and elements may have used any of our builds. Put on one zero, their energies agreed within 0.13 meV per atom in nine of ten, but about one magnetic run in fifty ended in another state."}, "notes": ["The moments are spins alone, and a site's is that within a sphere whose radius is about 0.4 of its atom's shortest bond.", "In our tests on five chlorides and bromides, the gap in r²SCAN with a U was up to 1.5 eV too narrow. We have tested no fluoride, whose gap may be several eV too narrow."], "caution": "Some of these results are doubtful; see the notes after them.", "values": {"magnetic_order": "ferrimagnetic", "kind_of_order_is_decided_in_this_method": true, "net_moment_μB_per_formula_unit": 2.0, "magnetisation_T": 0.22, "site_moments_μB": {"Co": -2.64, "Mn": 4.31}, "list_of_orders": [{"order": "the ground state's order (spins opposed in all of the Co–Mn pairs at 3.76 Å and none of the Co–Co pairs at 5.44 Å)", "energy_meV_per_magnetic_atom": -15.0}, {"order": "spins opposed in 2/3 of the Co–Mn pairs at 3.76 Å and 2/3 of the Co–Co pairs at 5.44 Å", "energy_meV_per_magnetic_atom": -10.1}, {"order": "spins opposed in half of the Co–Mn pairs at 3.76 Å and all of the Co–Co pairs at 5.44 Å", "energy_meV_per_magnetic_atom": -7.8}, {"order": "parallel spins", "energy_meV_per_magnetic_atom": 0}]}, "structure": {"cell": {"a": 5.193, "c": 9.076}, "sites": [["Mg", "2c", "1/3", "2/3", 0.25], ["Co", "2d", "2/3", "1/3", 0.25], ["Mn", "2b", 0, 0, 0], ["F", "12i", 0.0088, 0.3459, 0.1331]], "relaxed_in": "r²SCAN+U (U = 2.3 eV on Co and 1.7 eV on Mn)", "starting_structure": "a calculated one from the Alexandria database"}, "ground_state": {"method": "r²SCAN+U", "program": "dft", "energy_above_hull_meV_per_atom": 19}, "notes_on_the_results": {"notes": ["By their coarse meshes of k-points, the list's energies can be several meV off.", "Spins are opposed in all of the Co–Mn pairs at 3.76 Å and in none of the Mn–Mn pairs at 4.54 Å.", "This is the lowest state found from nine collinear starts. The list's distances and energies, per Co or Mn atom, are from rougher runs with fewer k-points, on the structure relaxed from parallel spins. With the full k-points, and relaxed only where that promised a gain, this state lies 15.0 meV per Co or Mn atom below parallel spins. Relaxing this order promised next to no gain, so its structure is the one to which the parallel start relaxed. The list leaves out further states, from −7.7 up.", "The electrons with a U may settle in several states, and this is the lowest that a search found in this cell."]}}